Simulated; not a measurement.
{"formula": "CuZnMo2O8", "space_group": "P1", "property": "effective masses", "method": {"name": "r²SCAN without spin–orbit coupling or phonons, as the bare bands' conductivity masses, averaged over each edge's carriers at 300 K", "program": "The DFT code and BoltzTraP2 26.3.1"}, "notes": ["A carrier's mass is the harmonic mean over directions.", "The distance to the next band is the least at one k-point, among the states within 0.1 eV of the edge.", "A density-of-states mass is that of one band with both spins which would hold as many carriers.", "The moments are held in their order, which a real crystal may have lost at 300 K. Another order, even of nearly the same energy, can halve or double a heavy mass.", "Values are capped at 50 mₑ. A heavier mass is only rough, and the interpolation's noise can make it far too light.", "Coordinates of k are in the reciprocal axes of the conventional cell.", "The remaining notes are on the crystal's structure and ground state.", "r²SCAN can choose the wrong magnetic order, or give one to a crystal that really has none."], "caution": "Some of these results are doubtful; see the notes after them.", "values": {"electron_mass_mₑ": 30, "electron_masses_by_direction_mₑ": {"at 4° from a": 17, "at 17° from [111]": 28, "at 11° from [01−1]": "over 50"}, "electron_density_of_states_mass_mₑ": 9.2, "effective_density_of_conduction_states_at_300_K_per_cm3": 7e+20, "conduction_bottom_at": "near k = (0.4, 0.19, 0.22)", "distance_to_the_next_conduction_band_of_its_spin_eV": 0.05, "distance_to_the_conduction_bottom_of_the_other_spin_eV": 1.97, "hole_mass_mₑ": 9.1, "hole_masses_by_direction_mₑ": {"along [01−1]": 3.2, "at 10° from [1−1−1]": "over 50", "at 21° from the normal to the bc plane": "over 50"}, "hole_density_of_states_mass_mₑ": 8.3, "effective_density_of_valence_states_at_300_K_per_cm3": 6e+20, "valence_top_at": "Γ", "distance_to_the_next_valence_band_of_its_spin_eV": 0.04, "distance_to_the_valence_top_of_the_other_spin_eV": 0.56}, "structure": {"cell": {"a": 6.834, "b": 8.386, "c": 9.81, "alpha": 99.71, "beta": 106.28, "gamma": 101.08}, "sites": [["Cu", "1a", 0, 0, 0], ["Cu", "1a", 0.2222, 0.6141, 0.5981], ["Cu", "1a", 0.7111, 1.0037, 0.4153], ["Zn", "1a", 0.4297, 0.2012, 0.2217], ["Zn", "1a", 0.5005, 0.4142, 0.7925], ["Zn", "1a", 0.9315, 0.616, 0.0175], ["Mo", "1a", 0.1659, 0.9187, 0.3513], ["Mo", "1a", 0.4447, 0.0045, 0.8838], ["Mo", "1a", 0.4891, 0.6103, 0.1346], ["Mo", "1a", 0.7714, 0.7009, 0.6723], ["Mo", "1a", 0.9533, 0.3063, 0.7436], ["Mo", "1a", 0.9768, 0.3147, 0.263], ["O", "1a", 0.0153, 0.0284, 0.4326], ["O", "1a", -0.0038, 0.1632, 0.8481], ["O", "1a", 0.0153, 0.8282, 0.1652], ["O", "1a", 0.1091, 0.1735, 0.1816], ["O", "1a", 0.1376, 0.4188, 0.4405], ["O", "1a", 0.2033, 0.4169, 0.7456], ["O", "1a", 0.2189, 0.7616, 0.4369], ["O", "1a", 0.2343, 0.6175, 0.0436], ["O", "1a", 0.3147, 0.0355, 0.0206], ["O", "1a", 0.3126, 0.8166, 0.7514], ["O", "1a", 0.4199, 0.0487, 0.3606], ["O", "1a", 0.4595, 0.176, 0.8016], ["O", "1a", 0.4733, 0.4394, 0.218], ["O", "1a", 0.5138, 0.5718, 0.6534], ["O", "1a", 0.6215, 0.7993, 0.2663], ["O", "1a", 0.6101, 0.5766, 0.994], ["O", "1a", 0.7014, -0.0024, 0.9742], ["O", "1a", 0.7243, 0.8601, 0.5892], ["O", "1a", 0.7295, 0.2028, 0.2615], ["O", "1a", 0.7923, 0.2012, 0.5662], ["O", "1a", 0.8166, 0.4468, 0.8216], ["O", "1a", 0.9187, 0.7899, 0.8637], ["O", "1a", 0.932, 0.4593, 0.1584], ["O", "1a", 0.9193, 0.5924, 0.5876]], "relaxed_in": "r²SCAN", "starting_structure": "a calculated one from the Materials Project"}, "ground_state": {"method": "r²SCAN", "program": "dft", "energy_above_hull_meV_per_atom": 16, "magnetic_order": "ferromagnetic", "kind_of_order_is_decided_in_this_method": false}, "notes_on_the_results": {"notes": ["Electrons, whose edge lies at a point near k = (0.4, 0.19, 0.22): 17.2 mₑ at 4° from a, 27.8 at 17° from [111] and 210 at 11° from [01−1], with a harmonic mean of 30.3. Their density-of-states mass, that of one band with both spins which would hold as many carriers as all their valleys do, is 9.17 mₑ. At the edge's own wavevector, the next band of its spin lies 0.13 eV higher. Among the states within 0.1 eV of the edge, that vertical distance falls to about 0.05 eV. The other spin's edge lies about 1.97 eV higher.", "Holes, whose edge lies at Γ: 3.20 mₑ along [01−1], 94 at 10° from [1−1−1] and 150 at 21° from the normal to the bc plane, with a harmonic mean of 9.11. Their density-of-states mass, that of one band with both spins which would hold as many carriers as all their valleys do, is 8.30 mₑ. At the edge's own wavevector, the next band of its spin lies 0.20 eV lower. Among the states within 0.1 eV of the edge, that vertical distance falls to about 0.04 eV. The other spin's edge lies about 0.56 eV lower.", "HSE06 puts the conduction bottom at zone-boundary point k = (0, 0.5, −0.5), so the electrons' masses may differ from these.", "HSE06 puts the valence top at zone-boundary point k = (0.5, 0, 0), so the holes' masses may differ from these.", "The gap of these bands, 0.98 eV, is well under HSE06's, 3.65, but HSE06 can overstate the gaps of such compounds, so either may be the nearer.", "The remaining notes are on the crystal's structure and ground state.", "The magnetic order is undecided, since the lowest states are too close to rank with confidence.", "The gap depends on the order: in r²SCAN and on the same k-points, another state, with opposed spins and no net moment, has a gap that is 0.10 eV wider.", "Without a U, the gap in r²SCAN of a compound with moments on an open d shell can be several times too narrow."], "on_the_method": {"known_error": "We have no test on magnets or on bands as narrow as its electrons' and holes', whose masses depend strongly on the functional, and whose real carriers often hop as small polarons."}}, "run_times": {"this_property": ["r²SCAN single point with band energies, 8 runs (36 atoms, 96 k-points, spin-polarised): from 82 s (bands at 2 k-points) to 4.4 min (bands at 160 k-points) on 16 vCPUs (AMD EPYC), summing to 27 min.", "BoltzTraP2, band interpolation and Boltzmann transport (36 atoms, 6 bands, 316 irreducible k-points): 4 s on 4 vCPUs (AMD EPYC).", "Together these used 7.1 vCPU-hours."]}}